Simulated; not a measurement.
{"formula": "Ni4RhPt7", "space_group": "P-1", "property": "relaxed structure and formation energy", "method": {"name": "r²SCAN", "program": "dft", "known_error": "On magnetic metals in our tests, it missed measured formation enthalpies by 0.08 eV per atom and volumes by 2% on average. Its competing phases and elements may have used any of our builds. Put on one zero, their energies agreed within 0.13 meV per atom in nine of ten, but about one magnetic run in fifty ended in another state."}, "notes": ["A learned potential took the relaxation's first steps, and DFT finished it. No distortion of lower symmetry was looked for, except any that an order of spins or orbitals brings, so the crystal may be unstable against one.", "The values with spin–orbit coupling rest on a further run, with no atom moved and the spins started along c. All the others leave it out.", "The hull is built from a list of measured and predicted phases of these elements, in the same method. Most of those were relaxed by a learned potential and then loosely by DFT, which in a few left the potential's cell as it was.", "In our tests the cohesive energies of 22 transition metals missed by 0.4 eV per atom on average, and a compound carries its elements' errors in proportion.", "The states at the Fermi level are averaged over about 0.1 eV.", "A label such as Ni1 counts that element's sites, in the structure's order.", "The formation energy is relative to ferromagnetic fcc Ni, fcc Rh and fcc Pt.", "Our list of phases has no other structure of this formula, so none was compared.", "r²SCAN can give a metal moments that are too large, or that the real one lacks, and can choose the wrong order."], "values": {"formation_energy_eV_per_atom": -0.078, "energy_above_hull_meV_per_atom": 37, "cohesive_energy_eV_per_atom": 5.4, "band_gap_eV": 0.0, "states_at_fermi_level_per_eV_per_atom": 0.87, "unenhanced_sommerfeld_coefficient_mJ_per_K2_per_mol_of_atoms": 2.05, "density_g_per_cm3": 16.99, "volume_Å3_per_atom": 13.87, "magnetic_order": "ferromagnetic", "kind_of_order_is_decided_in_this_method": true, "net_moment_μB_per_formula_unit": 7.16, "formation_energy_with_spin_orbit_eV_per_atom": -0.071, "band_gap_with_spin_orbit_eV": 0.0, "states_at_fermi_level_with_spin_orbit_per_eV_per_atom": 0.94, "dimensions_of_bonding": 3, "is_polar": false, "nearest_neighbours_Å": {"Ni–Pt": 2.58, "Rh–Pt": 2.69}, "neighbours": {"Ni1": "9 Pt at 2.58 to 2.76 Å and 3 Ni (1 at 2.67, 1 at 2.70 and 1 at 2.74 Å) [cuboctahedron]", "Ni2": "8 Pt at 2.61 to 2.74 Å, 3 Ni (1 at 2.66, 1 at 2.70 and 1 at 2.74 Å) and 1 Rh at 2.70 Å [cuboctahedron]", "Rh": "10 Pt at 2.69 to 2.75 Å and 2 Ni at 2.70 Å [cuboctahedron]", "Pt1": "2 Rh at 2.69 Å, 4 Ni (2 at 2.70 and 2 at 2.71 Å) and 6 Pt (2 at 2.70, 2 at 2.72 and 2 at 2.74 Å) [cuboctahedron]", "Pt2 and Pt3": "6 Ni at 2.58 to 2.76 Å, 5 Pt at 2.61 to 2.78 Å and 1 Rh at 2.73 to 2.75 Å [cuboctahedron]", "Pt4": "3 Ni (1 at 2.66 and 2 at 2.70 Å), 7 Pt at 2.67 to 2.78 Å and 2 Rh at 2.70 and 2.74 Å [cuboctahedron]"}, "lowest_mixture_of_other_formulas": [{"formula": "NiPt2", "space_group": "I4/mmm", "share_of_atoms": 0.75, "formation_energy_eV_per_atom": -0.125, "structure_is_from": "Alexandria"}, {"formula": "NiPt", "space_group": "P4/mmm", "share_of_atoms": 0.167, "formation_energy_eV_per_atom": -0.132, "structure_is_from": "the Materials Project"}, {"formula": "Rh", "share_of_atoms": 0.083}], "energy_above_that_mixture_meV_per_atom": 37}, "structure": {"cell": {"a": 4.714, "b": 5.376, "c": 7.084, "alpha": 78.81, "beta": 71.28, "gamma": 89.77}, "sites": [["Ni", "2i", 0.1663, 0.4161, 0.3361], ["Ni", "2i", 0.3361, 0.8355, 0.6654], ["Rh", "1a", 0, 0, 0], ["Pt", "1c", 0, 0.5, 0], ["Pt", "2i", 0.168, 0.9137, 0.3432], ["Pt", "2i", 0.3262, 0.3349, 0.657], ["Pt", "2i", 0.4967, 0.7488, 0.9986]], "relaxed_in": "r²SCAN", "before_relaxation": {"source": "a calculated one from the Alexandria database", "space_group": "P-1", "cell": {"a": 4.744, "b": 5.41, "c": 7.152, "alpha": 79, "beta": 71.42, "gamma": 89.84}, "sites": [["Ni", "2i", 0.1658, 0.4158, 0.3357], ["Ni", "2i", 0.3362, 0.8349, 0.665], ["Rh", "1a", 0, 0, 0], ["Pt", "1c", 0, 0.5, 0], ["Pt", "2i", 0.1685, 0.9149, 0.3425], ["Pt", "2i", 0.3273, 0.3368, 0.6585], ["Pt", "2i", 0.4979, 0.7495, 0.997]]}}, "run_times": {"relaxation_and_ground_state": ["The learned potential PET-OMat, first guess at the structure, which DFT may not use (12 atoms): 9 s on 4 vCPUs (AMD EPYC).", "r²SCAN single point (12 atoms, 60 k-points, spin-polarised): 20 s on 4 vCPUs (AMD EPYC).", "r²SCAN single point, 51 runs: from 10 s (12 atoms, 280 k-points, light settings) to 2.1 min (24 atoms, 140 k-points, spin-polarised, light settings) on 16 vCPUs, summing to 44 min.", "r²SCAN relaxation, 4 runs (spin-polarised): from 42 s (12 atoms, 240 k-points, 5 steps) to 2.0 min (24 atoms, 270 k-points, 4 steps) on 16 vCPUs (AMD EPYC), summing to 5.3 min.", "r²SCAN single point with band energies, 2 runs (12 atoms, 540 k-points, bands at 290 k-points, spin-polarised): 59 to 77 s each on 16 vCPUs (AMD EPYC).", "r²SCAN single point with density of states (12 atoms, 128 k-points, 1,024-point k-mesh for the density of states, spin-polarised): 46 s on 16 vCPUs (AMD EPYC).", "r²SCAN+SOC single point with density of states (12 atoms, 128 k-points, 1,024-point k-mesh for the density of states): 2.6 min on 16 vCPUs (AMD EPYC).", "Together these used 15 vCPU-hours."]}}